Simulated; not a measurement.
{"material": "PbSnO₃/LaScO₃ on LaScO₃(001)", "family": "junctions of perovskite oxides", "design": {"substrate": "LaScO3", "face": "001", "first": "PbSnO3", "second": "LaScO3"}, "junction": "PbSnO₃/LaScO₃ on LaScO₃(001)", "structure": "perovskite", "substrate": "LaScO₃", "face": "(001)", "method": {"program": "dft", "version": "0.2.0 for most permittivities and relaxations of superlattices", "settings": "PAW at 520 eV. Each layer is relaxed in r²SCAN as a strained bulk crystal. Its band edges are those of a dielectric-dependent hybrid, which is PBE0 with its share of exact exchange set once to the inverse of the layer's electronic permittivity in r²SCAN. r²SCAN adds the shifts from a finer k-mesh and from spin–orbit coupling. The potentials at the atoms of an r²SCAN superlattice line up the two layers, whose middles are held while the interfaces relax, and the barriers are the mean of its two interfaces'."}, "check_against_measurements": {"summary": "The barrier for holes was compared with five measured junctions (Schafranek et al., 2011; Treske et al., 2015; Baniecki et al., 2017; Kim et al., 2019; Hoffmann et al., 2026), which are too few for a verdict. Two of the five are photoemission values that their authors think 0.3 and 0.4 eV too small, and two more junctions were left out since laboratories disagree. Its mean error was 0.58 eV in a value, more than the measured values' mean size of 0.34 eV, and 0.43 eV in a change between two junctions, which beats predicting no change (0.73 eV) only through one of the five. Two barriers calculated as 1.1 eV were measured as 0.16 and 0.30 eV, and one calculated as −0.54 eV as 0.15 eV. HSE06, which hadn't been chosen beforehand, did better on the same five, with 0.37 eV in a value and 0.16 eV in a change. The barrier for electrons did worse than predicting no change, with a mean error of 1.2 eV on six junctions, whose values were derived from valence offsets and gaps, or from tunnelling fits that their authors call underestimates (Kim et al., 2017 and 2019; Cho et al., 2021). Alloys and the gaps are unchecked.", "properties": {"barrier for holes": {"bar": "missed, with too few cases, an error in a change of 0.43 eV, against a bar of 0.35 and 0.73 for predicting no change, and an error in a value of 0.58 eV, against a bar of 0.17", "least_change_taken_as_resolved": "0.75 eV"}}, "failed": {"barrier for electrons": "an error in a change of 0.83 eV, against a bar of 0.13 and 0.27 for predicting no change"}}, "warnings": "An alloy is one small ordered cell, the interfaces are undoped, and the atoms don't vibrate. Whether a layer could be grown, or would relax its strain, separate or take another structure, is untested. Each bulk layer keeps a centre of inversion, so a ferroelectric is calculated unpolarised. The superlattice's free planes can polarise. In five junctions with a titanate, barring their moves in the plane changed the r²SCAN line-up by up to 0.05 eV. Relaxed in the DFT code's r²SCAN, eleven alloys' lattice constants lay from 0.1% below to 0.8% above the interpolated ones, so an alloy's strains can be out by that much. Two B cations in equal amounts are in rock-salt order, whose gap may be far from a random alloy's. The layers share an AO plane at one interface and a BO₂ plane at the other, and the barriers are the mean of the two. Those planes leave no charge even where the cations' valences differ, so any electron gas is left out.", "definitions": "The barrier for electrons is the second layer's conduction edge less the first's, and that for holes is the first's valence edge less the second's. Of the four methods, the last is the result, and the only one that the check against measurements speaks of. The substrate only sets the lattice in the plane. Strain is positive under tension, against a lattice that in an alloy is interpolated linearly between calculated ones.", "barriers_from_the_first_layer_into_the_second_eV": {"r²SCAN": {"electrons": 1.877, "holes": 0.365}, "HSE06": {"electrons": 2.38, "holes": 0.516}, "dielectric-dependent hybrid": {"electrons": 2.462, "holes": 0.686}, "that hybrid with spin–orbit coupling": {"electrons": 2.502, "holes": 0.662}}, "calculated_alignment": "straddling (type I)", "layers": [{"material": "PbSnO₃", "is_an_ordered_model_of_an_alloy": false, "strains_along_the_cell_vectors_in_the_plane_percent": [-0.45, -0.45], "principal_strains_in_the_plane_percent": [-0.45, -0.45], "strain_along_the_growth_percent": 0.35, "mean_bonds_A": {"Sn–O": 2.064}, "mean_B_O_B_angles_degrees": {"in the plane": 159.5, "across the plane": 160.3}, "electronic_permittivity_r2scan": 5.58, "share_of_exact_exchange": 0.179, "orbitals_of_the_edges_r2scan": {"valence": {"O 2p": 0.789, "Pb 6s": 0.199}, "conduction": {"O 2s": 0.125, "O 2p": 0.26, "Sn 5s": 0.561, "Pb 6s": 0.046, "Pb 6p": 0.008}}, "gap_eV": {"r²SCAN": 2.195, "HSE06": 2.88, "dielectric-dependent hybrid": 3.024, "that hybrid with spin–orbit coupling": 3.004}, "structure_before_relaxing_A": {"symbols": ["O", "O", "O", "O", "O", "O", "O", "O", "O", "O", "O", "O", "Sn", "Sn", "Sn", "Sn", "Pb", "Pb", "Pb", "Pb"], "cell": [[5.733, 0.0, 0.0], [0.0, 5.733, 0.0], [0.0, 0.0, 8.16614]], "positions": [[1.289925, 1.576575, -0.204165], [4.156425, 1.289925, 0.204165], [1.576575, 4.443075, -0.204165], [4.443075, 4.156425, 0.204165], [0.286634, 0.0, 2.041535], [2.579866, 2.8665, 2.041535], [1.289925, 1.576575, 4.287235], [4.156425, 1.289925, 3.878905], [1.576575, 4.443075, 4.287235], [4.443075, 4.156425, 3.878905], [-0.286634, 0.0, 6.124605], [3.153134, 2.8665, 6.124605], [0.0, 0.0, 0.0], [2.8665, 2.8665, 0.0], [0.0, 0.0, 4.08307], [2.8665, 2.8665, 4.08307], [2.8665, 0.0, 2.041535], [0.0, 2.8665, 2.041535], [2.8665, 0.0, 6.124605], [0.0, 2.8665, 6.124605]]}, "structure_after_relaxing_A": {"symbols": ["O", "O", "O", "O", "O", "O", "O", "O", "O", "O", "O", "O", "Sn", "Sn", "Sn", "Sn", "Pb", "Pb", "Pb", "Pb"], "cell": [[5.733, 0.0, 0.0], [0.0, 5.733, 0.0], [0.0, 0.0, 8.172419]], "positions": [[1.250963, 1.612322, 7.91021], [4.117463, 1.254178, 0.262209], [1.615537, 4.478822, 7.91021], [4.482037, 4.120678, 0.262209], [0.352587, 0.037643, 2.043105], [2.513913, 2.904143, 2.043105], [1.250963, 1.612322, 4.348419], [4.117463, 1.254178, 3.824], [1.615537, 4.478822, 4.348419], [4.482037, 4.120678, 3.824], [5.380413, -0.037643, 6.129314], [3.219087, 2.828857, 6.129314], [0.0, -0.0, -0.0], [2.8665, 2.8665, -0.0], [0.0, -0.0, 4.08621], [2.8665, 2.8665, 4.08621], [2.890001, -0.088829, 2.043105], [-0.023501, 2.777671, 2.043105], [2.842999, 0.088829, 6.129314], [0.023501, 2.955329, 6.129314]]}}, {"material": "LaScO₃", "is_an_ordered_model_of_an_alloy": false, "strains_along_the_cell_vectors_in_the_plane_percent": [0.0, 0.0], "principal_strains_in_the_plane_percent": [0.0, 0.0], "strain_along_the_growth_percent": -0.12, "mean_bonds_A": {"Sc–O": 2.104}, "mean_B_O_B_angles_degrees": {"in the plane": 149.3, "across the plane": 147.5}, "electronic_permittivity_r2scan": 4.64, "share_of_exact_exchange": 0.216, "orbitals_of_the_edges_r2scan": {"valence": {"O 2p": 0.96, "La 5p": 0.011, "La 5d": 0.019, "La 4f": 0.006}, "conduction": {"O 2p": 0.022, "Sc 3d": 0.63, "La 5d": 0.099, "La 4f": 0.249}}, "gap_eV": {"r²SCAN": 4.437, "HSE06": 5.776, "dielectric-dependent hybrid": 6.172, "that hybrid with spin–orbit coupling": 6.168}, "structure_before_relaxing_A": {"symbols": ["O", "O", "O", "O", "O", "O", "O", "O", "O", "O", "O", "O", "Sc", "Sc", "Sc", "Sc", "La", "La", "La", "La"], "cell": [[5.733, 0.0, 0.0], [0.0, 5.733, 0.0], [0.0, 0.0, 8.107]], "positions": [[1.289925, 1.576575, -0.202692], [4.156425, 1.289925, 0.202692], [1.576575, 4.443075, -0.202692], [4.443075, 4.156425, 0.202692], [0.286626, 0.0, 2.02675], [2.579874, 2.8665, 2.02675], [1.289925, 1.576575, 4.256192], [4.156425, 1.289925, 3.850808], [1.576575, 4.443075, 4.256192], [4.443075, 4.156425, 3.850808], [-0.286626, 0.0, 6.08025], [3.153126, 2.8665, 6.08025], [0.0, 0.0, 0.0], [2.8665, 2.8665, 0.0], [0.0, 0.0, 4.0535], [2.8665, 2.8665, 4.0535], [2.8665, 0.0, 2.02675], [0.0, 2.8665, 2.02675], [2.8665, 0.0, 6.08025], [0.0, 2.8665, 6.08025]]}, "structure_after_relaxing_A": {"symbols": ["O", "O", "O", "O", "O", "O", "O", "O", "O", "O", "O", "O", "Sc", "Sc", "Sc", "Sc", "La", "La", "La", "La"], "cell": [[5.733, 0.0, 0.0], [0.0, 5.733, 0.0], [0.0, 0.0, 8.097501]], "positions": [[1.182107, 1.69116, 7.6738], [4.048607, 1.17534, 0.423701], [1.684393, 4.55766, 7.6738], [4.550893, 4.04184, 0.423701], [0.56364, 0.175148, 2.024375], [2.30286, 3.041648, 2.024375], [1.182107, 1.69116, 4.472452], [4.048607, 1.17534, 3.625049], [1.684393, 4.55766, 4.472452], [4.550893, 4.04184, 3.625049], [5.16936, -0.175148, 6.073126], [3.43014, 2.691352, 6.073126], [0.0, 0.0, -0.0], [2.8665, 2.8665, -0.0], [0.0, 0.0, 4.048751], [2.8665, 2.8665, 4.048751], [2.921745, -0.229547, 2.024375], [-0.055245, 2.636953, 2.024375], [2.811255, 0.229547, 6.073126], [0.055245, 3.096047, 6.073126]]}}], "superlattice": {"thicknesses_A": {"LaScO₃": 22.3, "PbSnO₃": 26.6}, "atoms_held": [1, 3, 6, 8, 11, 14, 17, 20, 23, 26, 29, 31, 34, 36, 39, 42, 45, 48, 51, 53, 56, 59, 63, 66, 70, 73, 76, 79, 82, 85, 89, 92, 95, 98, 102, 105, 108, 111, 115, 118], "structure_before_relaxing_A": {"symbols": ["O", "O", "O", "O", "O", "O", "O", "O", "O", "O", "O", "O", "O", "O", "O", "O", "O", "O", "O", "O", "O", "O", "O", "O", "O", "O", "O", "O", "O", "O", "O", "O", "O", "Sc", "Sc", "Sc", "Sc", "Sc", "Sc", "Sc", "Sc", "Sc", "Sc", "Sc", "La", "La", "La", "La", "La", "La", "La", "La", "La", "La", "La", "O", "O", "O", "O", "O", "O", "O", "O", "O", "O", "O", "O", "O", "O", "O", "O", "O", "O", "O", "O", "O", "O", "O", "O", "O", "O", "O", "O", "O", "O", "O", "O", "O", "O", "O", "O", "O", "O", "O", "Sn", "Sn", "Sn", "Sn", "Sn", "Sn", "Sn", "Sn", "Sn", "Sn", "Sn", "Sn", "Sn", "Pb", "Pb", "Pb", "Pb", "Pb", "Pb", "Pb", "Pb", "Pb", "Pb", "Pb", "Pb", "Pb"], "cell": [[5.733, 0.0, 0.0], [0.0, 5.733, 0.0], [0.0, 0.0, 48.82849]], "positions": [[1.182107, 1.69116, 48.404788], [1.182107, 1.69116, 7.6738], [1.182107, 1.69116, 15.771301], [4.048607, 1.17534, 8.521202], [4.048607, 1.17534, 16.618703], [1.684393, 4.55766, 48.404788], [1.684393, 4.55766, 7.6738], [1.684393, 4.55766, 15.771301], [4.550893, 4.04184, 8.521202], [4.550893, 4.04184, 16.618703], [0.56364, 0.175148, 2.024375], [0.56364, 0.175148, 10.121876], [0.56364, 0.175148, 18.219377], [2.30286, 3.041648, 2.024375], [2.30286, 3.041648, 10.121876], [2.30286, 3.041648, 18.219377], [1.182107, 1.69116, 4.472452], [1.182107, 1.69116, 12.569953], [1.182107, 1.69116, 20.667454], [4.048607, 1.17534, 3.625049], [4.048607, 1.17534, 11.72255], [4.048607, 1.17534, 19.820051], [1.684393, 4.55766, 4.472452], [1.684393, 4.55766, 12.569953], [1.684393, 4.55766, 20.667454], [4.550893, 4.04184, 3.625049], [4.550893, 4.04184, 11.72255], [4.550893, 4.04184, 19.820051], [5.16936, 5.557852, 6.073126], [5.16936, 5.557852, 14.170627], [3.43014, 2.691352, 6.073126], [3.43014, 2.691352, 14.170627], [3.43014, 2.691352, 22.268128], [-0.0, -0.0, -0.0], [-0.0, -0.0, 8.097501], [-0.0, -0.0, 16.195002], [2.8665, 2.8665, 8.097501], [2.8665, 2.8665, 16.195002], [-0.0, -0.0, 4.048751], [-0.0, -0.0, 12.146252], [-0.0, -0.0, 20.243753], [2.8665, 2.8665, 4.048751], [2.8665, 2.8665, 12.146252], [2.8665, 2.8665, 20.243753], [2.921745, 5.503453, 2.024375], [2.921745, 5.503453, 10.121876], [2.921745, 5.503453, 18.219377], [5.677755, 2.636953, 2.024375], [5.677755, 2.636953, 10.121876], [5.677755, 2.636953, 18.219377], [2.811255, 0.229547, 6.073126], [2.811255, 0.229547, 14.170627], [0.055245, 3.096047, 6.073126], [0.055245, 3.096047, 14.170627], [0.055245, 3.096047, 22.268128], [1.250963, 1.612322, 24.049023], [1.250963, 1.612322, 32.221442], [1.250963, 1.612322, 40.393861], [4.117463, 1.254178, 24.573441], [4.117463, 1.254178, 32.74586], [4.117463, 1.254178, 40.918279], [4.117463, 1.254178, 0.262209], [1.615537, 4.478822, 24.049023], [1.615537, 4.478822, 32.221442], [1.615537, 4.478822, 40.393861], [4.482037, 4.120678, 24.573441], [4.482037, 4.120678, 32.74586], [4.482037, 4.120678, 40.918279], [4.482037, 4.120678, 0.262209], [0.352587, 0.037643, 26.354337], [0.352587, 0.037643, 34.526756], [0.352587, 0.037643, 42.699175], [2.513913, 2.904143, 26.354337], [2.513913, 2.904143, 34.526756], [2.513913, 2.904143, 42.699175], [1.250963, 1.612322, 28.659651], [1.250963, 1.612322, 36.83207], [1.250963, 1.612322, 45.004489], [4.117463, 1.254178, 28.135232], [4.117463, 1.254178, 36.307651], [4.117463, 1.254178, 44.48007], [1.615537, 4.478822, 28.659651], [1.615537, 4.478822, 36.83207], [1.615537, 4.478822, 45.004489], [4.482037, 4.120678, 28.135232], [4.482037, 4.120678, 36.307651], [4.482037, 4.120678, 44.48007], [5.380413, 5.695357, 22.268127], [5.380413, 5.695357, 30.440546], [5.380413, 5.695357, 38.612965], [5.380413, 5.695357, 46.785384], [3.219087, 2.828857, 30.440546], [3.219087, 2.828857, 38.612965], [3.219087, 2.828857, 46.785384], [-0.0, -0.0, 24.311232], [-0.0, -0.0, 32.483651], [-0.0, -0.0, 40.65607], [2.8665, 2.8665, 24.311232], [2.8665, 2.8665, 32.483651], [2.8665, 2.8665, 40.65607], [2.8665, 2.8665, -0.0], [-0.0, -0.0, 28.397442], [-0.0, -0.0, 36.569861], [-0.0, -0.0, 44.74228], [2.8665, 2.8665, 28.397442], [2.8665, 2.8665, 36.569861], [2.8665, 2.8665, 44.74228], [2.890001, 5.644171, 26.354337], [2.890001, 5.644171, 34.526756], [2.890001, 5.644171, 42.699175], [5.709499, 2.777671, 26.354337], [5.709499, 2.777671, 34.526756], [5.709499, 2.777671, 42.699175], [2.842999, 0.088829, 22.268127], [2.842999, 0.088829, 30.440546], [2.842999, 0.088829, 38.612965], [2.842999, 0.088829, 46.785384], [0.023501, 2.955329, 30.440546], [0.023501, 2.955329, 38.612965], [0.023501, 2.955329, 46.785384]]}, "structure_after_relaxing_A": {"symbols": ["O", "O", "O", "O", "O", "O", "O", "O", "O", "O", "O", "O", "O", "O", "O", "O", "O", "O", "O", "O", "O", "O", "O", "O", "O", "O", "O", "O", "O", "O", "O", "O", "O", "Sc", "Sc", "Sc", "Sc", "Sc", "Sc", "Sc", "Sc", "Sc", "Sc", "Sc", "La", "La", "La", "La", "La", "La", "La", "La", "La", "La", "La", "O", "O", "O", "O", "O", "O", "O", "O", "O", "O", "O", "O", "O", "O", "O", "O", "O", "O", "O", "O", "O", "O", "O", "O", "O", "O", "O", "O", "O", "O", "O", "O", "O", "O", "O", "O", "O", "O", "O", "Sn", "Sn", "Sn", "Sn", "Sn", "Sn", "Sn", "Sn", "Sn", "Sn", "Sn", "Sn", "Sn", "Pb", "Pb", "Pb", "Pb", "Pb", "Pb", "Pb", "Pb", "Pb", "Pb", "Pb", "Pb", "Pb"], "cell": [[5.733, 0.0, 0.0], [0.0, 5.733, 0.0], [0.0, 0.0, 48.82849]], "positions": [[1.195065, 1.714224, 48.63912], [1.182107, 1.69116, 7.6738], [1.178228, 1.693179, 15.767921], [4.048607, 1.17534, 8.521202], [4.037954, 1.167304, 16.610513], [1.724934, 4.566779, 48.651494], [1.684393, 4.55766, 7.6738], [1.683817, 4.559081, 15.774578], [4.550893, 4.04184, 8.521202], [4.548632, 4.043509, 16.623457], [0.504923, 0.153854, 2.038815], [0.56364, 0.175148, 10.121876], [0.548438, 0.173539, 18.215136], [2.356456, 2.994342, 2.038667], [2.30286, 3.041648, 10.121876], [2.323964, 3.031973, 18.215238], [1.172889, 1.702414, 4.457703], [1.182107, 1.69116, 12.569953], [1.079031, 1.777601, 20.561809], [4.038007, 1.167901, 3.653575], [4.048607, 1.17534, 11.72255], [4.046916, 1.191721, 19.802425], [1.700238, 4.570041, 4.446376], [1.684393, 4.55766, 12.569953], [1.646247, 4.532073, 20.558546], [4.563404, 4.02742, 3.660219], [4.550893, 4.04184, 11.72255], [4.543151, 4.042303, 19.893419], [5.171788, 5.555746, 6.079732], [5.16936, 5.557852, 14.170627], [3.42764, 2.690331, 6.08001], [3.43014, 2.691352, 14.170627], [3.340296, 2.876563, 22.318451], [0.018909, -0.039217, -0.021161], [0.0, 0.0, 8.097501], [-0.007023, 0.004213, 16.194935], [2.8665, 2.8665, 8.097501], [2.869156, 2.862432, 16.19528], [-0.012541, -0.003072, 4.056002], [0.0, 0.0, 12.146252], [0.00029, 0.01712, 20.231088], [2.88152, 2.86941, 4.071198], [2.8665, 2.8665, 12.146252], [2.840525, 2.830712, 20.240094], [2.882982, 5.535557, 2.036779], [2.921745, 5.503453, 10.121876], [2.908926, 5.492341, 18.220765], [5.686114, 2.634926, 2.041649], [5.677755, 2.636953, 10.121876], [5.681726, 2.64967, 18.239267], [2.813135, 0.228104, 6.077225], [2.811255, 0.229547, 14.170627], [0.054012, 3.095102, 6.077264], [0.055245, 3.096047, 14.170627], [0.029458, 3.083905, 22.207477], [1.202645, 1.667224, 23.968875], [1.250963, 1.612322, 32.221442], [1.258914, 1.608284, 40.38188], [4.13817, 1.282558, 24.663713], [4.117463, 1.254178, 32.74586], [4.136191, 1.273177, 40.916427], [4.111005, 1.290201, 0.449487], [1.553931, 4.424518, 23.942606], [1.615537, 4.478822, 32.221442], [1.610273, 4.47625, 40.378464], [4.500041, 4.111798, 24.605728], [4.482037, 4.120678, 32.74586], [4.46987, 4.137296, 40.914812], [4.451479, 4.1204, 0.465558], [0.383059, 0.020752, 26.352391], [0.352587, 0.037643, 34.526756], [0.361191, 0.051579, 42.692478], [2.498121, 2.896478, 26.351378], [2.513913, 2.904143, 34.526756], [2.509975, 2.92738, 42.685536], [1.281003, 1.585731, 28.688586], [1.250963, 1.612322, 36.83207], [1.28313, 1.608901, 44.987272], [4.135374, 1.273998, 28.120446], [4.117463, 1.254178, 36.307651], [4.17813, 1.32103, 44.426413], [1.591913, 4.457418, 28.679795], [1.615537, 4.478822, 36.83207], [1.623273, 4.4831, 44.989745], [4.447566, 4.159348, 28.114595], [4.482037, 4.120678, 36.307651], [4.433126, 4.175819, 44.434407], [5.348887, 5.602828, 22.316342], [5.379834, 5.700139, 30.440034], [5.380413, 5.695357, 38.612965], [5.433743, 5.878882, 46.750524], [3.223163, 2.830736, 30.439214], [3.219087, 2.828857, 38.612965], [3.204288, 2.989279, 46.785944], [-0.007365, 0.025931, 24.323096], [0.0, 0.0, 32.483651], [0.004316, 0.001619, 40.653264], [2.872511, 2.862983, 24.315661], [2.8665, 2.8665, 32.483651], [2.864656, 2.869091, 40.652255], [2.861335, 2.855875, -0.000924], [0.009108, 0.005304, 28.398368], [0.0, 0.0, 36.569861], [-0.002856, -0.014234, 44.729265], [2.860081, 2.870744, 28.396759], [2.8665, 2.8665, 36.569861], [2.879747, 2.859087, 44.722211], [2.92808, 5.667535, 26.392295], [2.890001, 5.644171, 34.526756], [2.904144, 5.631047, 42.691063], [5.686802, 2.812919, 26.350341], [5.709499, 2.777671, 34.526756], [5.695002, 2.76282, 42.684043], [2.810437, 0.042471, 22.185201], [2.840721, 0.087444, 30.447223], [2.842999, 0.088829, 38.612965], [2.817249, -0.117655, 46.766417], [0.030789, 2.951076, 30.451755], [0.023501, 2.955329, 38.612965], [0.055911, 2.690445, 46.765144]]}}, "run_times": ["r²SCAN relaxation of a strained layer in the DFT code, 4 runs (20 atoms): 34 to 60 s each on 16 vCPUs (AMD EPYC, Intel Xeon).", "r²SCAN bands and permittivity of a strained layer in the DFT code, 2 runs (20 atoms): 61 to 98 s each on 16 vCPUs (AMD EPYC, Intel Xeon).", "r²SCAN, HSE06, dielectric-dependent hybrid and spin–orbit levels of a strained layer in the DFT code, 2 runs (20 atoms): 133 to 168 s each on 16 vCPUs (AMD EPYC, Intel Xeon).", "r²SCAN relaxation of the superlattice (120 atoms): 224 s on 16 vCPUs (AMD EPYC)."]}